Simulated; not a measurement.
{"formula": "Pd12AgSn3", "space_group": "P4/mmm", "property": "orbital make-up of the electronic states", "method": {"name": "r²SCAN, with Löwdin's projections of the states", "program": "our DFT code", "known_error": "In our tests on 61 crystals, our DFT code and VASP agreed within 0.05 eV on a centre and 1 point on a share nine times in ten, but another choice of orbitals often changes a share by 10 to 60% of itself, and typically moves a centre by 0.1 eV, or by 0.3 for an early metal's d and 0.7 for a metal's p."}, "notes": ["Our DFT code projects the states on free atoms' orbitals, made orthogonal by Löwdin's method, and our own script averages over energy, so counts and shares are approximate.", "A shell's centre is the mean energy of the middle 80% of its filled states, over all its element's atoms, and its marks are the means around their 10% and 90% points. Its count includes its share of the bonds, so a formally empty shell has one too.", "Energies are from the Fermi level, and states are counted down to −12 eV, or −17 for Sn 5s and Sn 5p. A shell may have gaps between its marks, so its centre is a mean and needn't be a level. Weight in a distant band can pull a mark far out, and the centre too.", "Densities of states are of both spins, and are converged to about 5%, except beside narrow peaks and in dips. Those at the Fermi level are averaged over about 0.1 eV, so beside a steep edge they take in its tail.", "The rest of the states lies in shells that aren't named, such as most elements' outer s, or in no orbital, as between the atoms. Most metals' empty p shells aren't projected on, so their neighbours' counts and shares take in part of that weight.", "These states are calculated without spin–orbit coupling, which would split Sn 5p."], "structure": {"cell": {"a": 4.007, "c": 15.839}, "sites": [["Pd", "1a", 0, 0, 0], ["Pd", "1b", 0, 0, 0.5], ["Pd", "2g", 0, 0, 0.25], ["Pd", "4i", 0, 0.5, 0.1249], ["Pd", "4i", 0, 0.5, 0.374], ["Ag", "1c", 0.5, 0.5, 0], ["Sn", "1d", 0.5, 0.5, 0.5], ["Sn", "2h", 0.5, 0.5, 0.2458]], "relaxed_in": "r²SCAN", "starting_structure": "a calculated one from the Alexandria database"}, "values": {"filled_shells": {"Pd 4d": {"electrons_per_atom": 9.4, "centre_eV": -2.57, "lower_mark_eV": -4.6, "upper_mark_eV": -0.8}, "Ag 4d": {"electrons_per_atom": 9.8, "centre_eV": -4.25, "lower_mark_eV": -5.2, "upper_mark_eV": -2.0}, "Sn 5s": {"electrons_per_atom": 1.4, "centre_eV": -7.71, "lower_mark_eV": -9.4, "upper_mark_eV": -1.0}, "Sn 5p": {"electrons_per_atom": 2.4, "centre_eV": -4.23, "lower_mark_eV": -5.7, "upper_mark_eV": -1.5}}, "states_at_the_fermi_level_per_eV_per_atom": 0.69, "mean_states_per_eV_per_atom_in_ranges_from_the_fermi_level": {"−1.5 to 0 eV": 1.36, "−0.3 to 0 eV": 0.95, "0 to 0.3 eV": 0.41, "0 to 1.5 eV": 0.31}, "shares_at_the_fermi_level_percent": {"Pd 4d": 75, "Sn 5p": 6, "Sn 5s": 4, "Ag 4d": 2, "the rest": 13}, "states_at_the_fermi_level_per_eV_per_atom_of_its_element": {"Pd 4d": 0.69, "Ag 4d": 0.2, "Sn 5s": 0.14, "Sn 5p": 0.23}}, "ground_state": {"method": "r²SCAN", "program": "our DFT code", "energy_above_hull_meV_per_atom": 23, "magnetic_order": "none"}, "notes_on_the_results": {"notes": ["Within 1.5 eV of the Fermi level the density of states, per eV and atom and averaged over about 0.1 eV, is highest (2.13) at −1.30 eV. Within 1.5 eV of the Fermi level it is lowest (0.18) at +0.70 eV."]}, "run_times": {"this_property": ["Our DFT code, r²SCAN single point with density of states (16 atoms, 243 k-points, 1,280-point k-mesh for the density of states): 65 s on 16 vCPUs (Intel Xeon)."]}}